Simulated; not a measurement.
{"formula": "RbNbO(P2O7)", "space_group": "P2_1/c", "property": "relaxed structure and formation energy", "method": {"name": "r²SCAN", "program": "dft", "known_error": "On oxides and halides in our tests, it missed measured formation enthalpies by 0.07 eV per atom and volumes by 1% on average. Its competing phases and elements may have used any of our builds. Put on one zero, their energies agreed within 0.13 meV per atom in nine of ten, but about one magnetic run in fifty ended in another state."}, "notes": ["A learned potential took the relaxation's first steps, and DFT finished it. No distortion of lower symmetry was looked for, except any that an order of spins or orbitals brings, so the crystal may be unstable against one.", "The hull is built from a list of measured and predicted phases of these elements, in the same method. Most of those were relaxed by a learned potential and then loosely by DFT, which in a few left the potential's cell as it was.", "In our tests the cohesive energies of 22 transition metals missed by 0.4 eV per atom on average, and a compound carries its elements' errors in proportion.", "A label such as P1 counts that element's sites, in the structure's order.", "The formation energy is relative to bcc Rb, bcc Nb, black P (measured enthalpies usually start from red P or else from white P, which lies higher) and O₂ molecules.", "A real form can lie above another if it is made at high pressure or temperature. DFT can also misrank two forms, as r²SCAN puts rutile above anatase, and hcp Co above bcc.", "In a wide-gap oxide of Ti, V, Nb, Ta, Mo or W, the gap in r²SCAN is typically 0 to 15% below the measured edge of absorption, by our tests."], "structure": {"cell": {"a": 5.206, "b": 12.035, "c": 13.001, "beta": 113.3}, "sites": [["Rb", "4e", 0.1999, 0.1279, 0.4585], ["Nb", "4e", 0.4188, 0.1119, 0.1756], ["P", "4e", 0.0964, 0.7009, 0.8368], ["P", "4e", 0.1186, 0.0688, 0.87], ["O", "4e", 0.0731, 0.1794, 0.7959], ["O", "4e", 0.0819, 0.2108, 0.1369], ["O", "4e", 0.1354, 0.5975, 0.9025], ["O", "4e", 0.172, 0.5231, 0.6526], ["O", "4e", 0.2779, 0.1069, 0.9871], ["O", "4e", 0.2725, 0.513, 0.3249], ["O", "4e", 0.3713, 0.7454, 0.346], ["O", "4e", 0.465, 0.621, 0.1809]], "relaxed_in": "r²SCAN", "before_relaxation": {"source": "a calculated one from the Materials Project", "space_group": "P2_1/c", "cell": {"a": 5.286, "b": 12.214, "c": 13.262, "beta": 112.98}, "sites": [["Rb", "4e", 0.2014, 0.1283, 0.4571], ["Nb", "4e", 0.4185, 0.1131, 0.1737], ["P", "4e", 0.094, 0.6992, 0.8365], ["P", "4e", 0.1187, 0.0689, 0.8706], ["O", "4e", 0.0646, 0.1775, 0.7949], ["O", "4e", 0.0923, 0.2157, 0.1395], ["O", "4e", 0.1355, 0.5966, 0.9019], ["O", "4e", 0.1645, 0.5183, 0.6525], ["O", "4e", 0.2664, 0.1107, 0.985], ["O", "4e", 0.2848, 0.51, 0.3297], ["O", "4e", 0.3646, 0.7437, 0.3481], ["O", "4e", 0.461, 0.621, 0.1828]]}}, "values": {"formation_energy_eV_per_atom": -2.591, "energy_above_hull_meV_per_atom": 14, "cohesive_energy_eV_per_atom": 5.65, "band_gap_eV": 3.9, "gap_is_direct": true, "least_direct_gap_eV": 3.9, "density_g_per_cm3": 3.27, "volume_Å3_per_atom": 15.59, "magnetic_order": "none", "dimensions_of_bonding": 3, "is_polar": false, "nearest_neighbours_Å": {"P–O": 1.48, "Nb–O": 1.72, "Rb–O": 2.79}, "neighbours": {"Rb": "9 O at 2.79 to 3.26 Å [1 more O at 3.79 Å]", "Nb": "6 O (1 at 1.72 and 5 at 2.00 to 2.26 Å) [NbO₆ octahedron, uneven bonds, angles 80 to 98°]", "P1 and P2": "4 O at 1.48 to 1.62 Å", "O1": "2 P at 1.60 and 1.62 Å (131° apart) and 1 Rb at 3.03 Å", "O2 and O7": "1 P at 1.53 to 1.54 Å, 1 Nb at 2.01 to 2.02 Å (P–O–Nb 150 to 154°) and 1 Rb at 3.05 to 3.26 Å", "O3": "1 P at 1.48 Å and 3 Rb (1 at 2.79, 1 at 2.99 and 1 at 3.23 Å)", "O4 and O6": "1 P at 1.53 Å and 1 Nb at 2.00 to 2.02 Å (P–O–Nb 148 to 158°)", "O5": "1 P at 1.49 Å, 1 Nb at 2.26 Å (P–O–Nb 158°) and 1 Rb at 3.22 Å", "O8": "1 Nb at 1.72 Å and 2 Rb at 2.97 and 3.21 Å"}, "lowest_mixture_of_other_formulas": [{"formula": "NbO(PO4)", "space_group": "P2_1/c", "share_of_atoms": 0.583, "formation_energy_eV_per_atom": -2.694, "structure_is_from": "the Materials Project"}, {"formula": "RbPO3", "space_group": "P2_1/c", "share_of_atoms": 0.417, "formation_energy_eV_per_atom": -2.446, "structure_is_from": "the Materials Project"}], "energy_above_that_mixture_meV_per_atom": 0}, "notes_on_the_results": {"notes": ["Through its 6 O, Nb shares corners with 5 P. Through its 4 O, P1 shares corners with 2 Nb and 1 P (P–O–P 131°). Through its 4 O, P2 shares corners with 3 Nb and 1 P (P–O–P 131°). That count leaves out Rb.", "The crystal lies 14 meV per atom above another structure of this formula, one from OQMD in space group C2/m. That structure has a formation energy of −2.605 eV per atom and 15.9 Å³ per atom, and is listed with 12 atoms in its primitive cell. On its own mesh of k-points, that structure's gap is 3.1 eV in r²SCAN.", "The relaxed crystal is itself among the listed phases, one from the Materials Project, and the Materials Project or the COD lists a sample in its space group.", "No moments survive from a start with parallel spins.", "The band gap is direct, at Γ. The conduction bands are as low at the zone-boundary point k = (0, 0, 0.5), to within 0.01 eV. Here k is in the reciprocal axes of the conventional cell."]}, "run_times": {"relaxation_and_ground_state": ["The learned potential PET-MAD, first guess at the structure, which DFT may not use (48 atoms): 24 s on 4 vCPUs (AMD EPYC).", "r²SCAN single point, 2 runs (48 atoms): 13 s (12 k-points, spin-polarised) and 18 s (63 k-points) on 16 vCPUs (AMD EPYC).", "r²SCAN relaxation (48 atoms, 12 k-points, 8 steps): 18 s on 16 vCPUs (AMD EPYC).", "r²SCAN single point with band energies, 2 runs (48 atoms, 12 k-points): 18 s (bands at 21 k-points) and 45 s (bands at 63 k-points) on 16 vCPUs (AMD EPYC).", "Together these used 31 vCPU-minutes."]}}